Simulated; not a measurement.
{"formula": "Cs3Bi2I6Cl3", "space_group": "P-3m1", "property": "relaxed structure and ground state", "method": {"name": "r²SCAN-L", "program": "VASP 6.6.1", "in_general": "The crystal is relaxed with density functional theory in VASP, a plane-wave PAW code, using r²SCAN-L, a meta-GGA functional that takes the density's Laplacian in place of the orbitals' kinetic energy, with spin. DFT starts from a learned potential's guess (PET-MAD or PET-OMat) where that lies near the starting structure, and from the starting structure too where the guess goes far. A few collinear magnetic orders are tried wherever a moment survives, and the relaxation keeps the starting symmetry unless such an order lowers it. All this is at 0 K, for perfectly ordered crystals, without zero-point energy, spin–orbit coupling, a Hubbard U or long-range dispersion forces. VASP gives the energies, forces and stresses, and our own optimiser moves the atoms and the cell, with the stress corrected for the finite cutoff. With moments it converges badly in VASP at these settings. In our tests on 16 small magnets a tenth of its runs failed, and only four crystals had a result after four or more hours on 16 CPUs. Four elements that it doesn't take here converged in it to energies that seem too low by over 0.1 eV per atom, and a compound could do the same.", "caveats": ["Spin–orbit coupling, which is left out, may narrow this gap. In our tests on 266 insulators with bismuth, pooled over methods from PBE and r²SCAN to hybrids and G₀W₀, it took 0.45 eV off the gap in the median, and up to 1.7.", "In our tests this functional took one or more elements, which it isn't run on, to energies that seem too low by over 0.1 eV per atom. A compound could do the same."]}, "values": {"volume_Å3_per_atom": 43.4, "density_g_per_cm3": 4.6, "formation_energy_eV_per_atom": -1.27, "band_gap_eV": 2.3, "least_direct_gap_eV": 2.33, "magnetic_order": "none"}, "structure": {"cell": {"a": 8.337, "c": 10.094}, "sites": [["Cs", "1a", 0, 0, 0], ["Cs", "2d", "1/3", "2/3", 0.3086], ["Bi", "2d", "1/3", "2/3", 0.8369], ["I", "6i", 0.1645, 0.8355, 0.6737], ["Cl", "3e", 0.5, 0, 0]], "relaxed_in": "r²SCAN-L", "starting_structure": "a calculated one, made by putting other elements into a structure from the Materials Project or the Crystallography Open Database and relaxing it with the learned potential PET-OMat", "before_relaxation": {"space_group": "P-3m1", "cell": {"a": 8.418, "c": 10.367}, "sites": [["Cs", "1a", 0, 0, 0], ["Cs", "2d", "1/3", "2/3", 0.3162], ["Bi", "2d", "1/3", "2/3", 0.8423], ["I", "6i", 0.1659, 0.8341, 0.679], ["Cl", "3e", 0.5, 0, 0]]}}, "notes_on_the_results": {"notes": ["Relaxed Cs₃Bi₂I₆Cl₃: space group P-3m1, 14 atoms in the primitive cell, 43.40 Å³ per atom, 4.60 g/cm³", "Neighbours: Cs1 has 6 I at 4.06 Å and 6 Cl at 4.17 Å [CsI₆Cl₆ cuboctahedron]. Cs2 has 3 Cl at 3.94 Å and 9 I (6 at 4.17 and 3 at 4.42 Å) [CsCl₃I₉ cuboctahedron]. Bi has 3 Cl at 2.92 Å and 3 I at 2.94 Å. I has 1 Bi at 2.94 Å and 4 Cs (1 at 4.06, 2 at 4.17 and 1 at 4.42 Å). Cl has 2 Bi at 2.92 Å (180° apart) and 4 Cs (2 at 3.94 and 2 at 4.17 Å).", "Formation energy: −1.270 eV per atom, from bcc Cs (space group Im-3m), rhombohedral Bi (space group R-3m), solid I₂ (space group Cmce) and Cl₂ molecules.", "Magnetism: no moments survive from a start with parallel spins.", "Band gap (r²SCAN-L): 2.30 eV, indirect, from A to Γ. The least direct gap is 2.33 eV, at Γ. Spin–orbit coupling, which is left out, may narrow this gap. In our tests on 266 insulators with bismuth, pooled over methods from PBE and r²SCAN to hybrids and G₀W₀, it took 0.45 eV off the gap in the median, and up to 1.7."]}, "run_times": {"this_calculation": ["The learned potential PET-MAD, first guess at the structure, which DFT may not use (14 atoms): 13 s on 4 vCPUs (Intel Xeon).", "VASP, r²SCAN-L single point (14 atoms, 18 k-points, spin-polarised, light settings): 14 min on 4 vCPUs (AMD EPYC).", "The learned potential PET-OMat, finite-difference Hessian to precondition DFT's relaxation, 2 runs (14 atoms): 9 s each on 4 vCPUs (Intel Xeon).", "VASP, r²SCAN-L relaxation, 2 runs (14 atoms): 4.1 min (36 k-points, 3 steps) and 6.2 min (18 k-points, 4 steps) on 16 vCPUs.", "VASP, r²SCAN-L single point with band energies (14 atoms, 18 k-points, bands at 80 k-points): 6.0 min on 16 vCPUs (Intel Xeon).", "Together these used 5.3 vCPU-hours."]}}